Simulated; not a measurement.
{"formula": "AgAu5", "space_group": "P-62m", "property": "Mössbauer parameters", "of": {"nucleus": "197Au"}, "method": {"name": "r²SCAN", "program": "dft", "known_error": "Those of linear gold(I) were 11 to 38% too small, and those of square-planar gold(III) up to 1.9 mm/s off, most of all where the measured one is near zero."}, "notes": ["Spin–orbit coupling is left out, which can move the gradients at and beside Au. In our tests it moved some heavy elements' by next to nothing, and Bi's in Bi₂Se₃ by over half."], "caution": "Some of these results are doubtful; see the notes after them.", "values": {"sites": {"Au1": {"isomer_shift_mm_per_s": null, "quadrupole_splitting_mm_per_s": -0.22, "Vzz_1e21_V_per_m2": -2.08, "asymmetry": 0, "Vzz_axis": "along c"}, "Au2": {"isomer_shift_mm_per_s": null, "quadrupole_splitting_mm_per_s": 0.36, "Vzz_1e21_V_per_m2": 3.36, "asymmetry": 0.07, "Vzz_axis": "along c"}}}, "structure": {"cell": {"a": 5.014, "c": 4.829}, "sites": [["Ag", "1a", 0, 0, 0], ["Au", "2c", "1/3", "2/3", 0], ["Au", "3g", 0.3336, 0, 0.5]], "relaxed_in": "r²SCAN", "starting_structure": "a calculated one from the Alexandria database"}, "ground_state": {"method": "r²SCAN", "program": "dft", "energy_above_hull_meV_per_atom": 9, "magnetic_order": "none"}, "notes_on_the_results": {"notes": ["The parameters are for atoms at rest. Velocities are for the γ ray of 77.3 keV. The splitting has the sign of eQVzz, for the ground level's tabulated quadrupole moment Q of +547 mb (Stone, IAEA, INDC(NDS)-0833, 2021). A site's number counts its element's sites in the structure's order.", "At Au1 the isomer shift comes out as −0.27 mm/s.", "At Au2 the isomer shift comes out as −0.56 mm/s.", "At Au2, a coarser mesh of k-points changes the quadrupole splitting by 0.02 mm/s.", "By Löwdin's projections in the DFT code, Au1's d orbitals hold 9.79 electrons, and dxy + dx²−y² − (dxz + dyz)/2 − dz² is 0.00, with z along the axis of Vzz; Au2's d orbitals hold 9.78 electrons, and dxy + dx²−y² − (dxz + dyz)/2 − dz² is −0.01, with z along the axis of Vzz. These counts move charge from anions to cations, so they compare only between sites with like neighbours, and to about 0.03 electron. A positive imbalance makes Vzz more positive, but uneven p orbitals, which aren't counted, often outweigh it.", "The isomer shift is against a source in Pt, from the density at the nucleus by a straight line that is fitted to the measured shifts of 12 sites. It misses those by nearly a fifth of their range, so the shift isn't given as a value."]}, "run_times": {"this_property": ["r²SCAN single point with electric field gradients (6 atoms, 4,352 k-points): 46 s on 4 vCPUs (Intel Xeon).", "r²SCAN single point with electric field gradients on a coarser k-mesh as a check (6 atoms, 13×13×13 k-mesh): 31 s on 4 vCPUs (Intel Xeon).", "r²SCAN single point (6 atoms, 10×10×10 k-mesh): 43 s on 4 vCPUs (Intel Xeon).", "Together these used 8.0 vCPU-minutes."]}}